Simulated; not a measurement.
{"formula": "KLaTe2", "space_group": "R-3m", "property": "point defect", "of": {"defect": "interstitial K"}, "method": {"name": "r²SCAN+rVV10 supercell at one k-point, searched from several starting structures in PBEsol, corrected for its size, and set against HSE06's band edges", "program": "VASP 6.6.1, with our DFT code for the band edges and the permittivity, and pydefect 0.10.1 for the correction"}, "notes": ["Charges from +1 to −1 were calculated, in a supercell of 48 atoms whose images lie 12.7 Å apart. There, at one mean-value k-point, away from Γ, VASP relaxed six defect structures with PBEsol, and then, with r²SCAN+rVV10, the best at each charge that the defect held. A relaxation stops, often at its first step in the second functional, once it is predicted to gain under 4 meV more in the first or 8 meV in the second, and that gain is counted. One that runs out of steps may have up to 50 meV left. The size correction (after Kumagai and Oba) uses a static permittivity of 7.5 to 13.7 by axis.", "Only its likeliest places were calculated, so a lower one may have been missed. Only the nearest neighbours are listed, so longer bonds may be left out.", "The remaining notes are on the crystal's structure and ground state.", "The gap in r²SCAN+rVV10 is typically 20 to 30% too narrow, by our tests.", "With spin–orbit coupling a gap in r²SCAN+rVV10 is usually too narrow, so it needn't be nearer the real one than the gap without."], "caution": "Some of these results are doubtful; see the notes after them.", "structure": {"cell": {"a": 4.686, "c": 24.219}, "sites": [["K", "3a", 0, 0, 0], ["La", "3b", 0, 0, 0.5], ["Te", "6c", 0, 0, 0.2402]], "relaxed_in": "r²SCAN+rVV10", "starting_structure": "a measured one from the Crystallography Open Database"}, "values": {"host_band_gap_eV": 2.2, "stable_charges": [1, 0], "transition_levels": [{"charges": "+1/0", "above_valence_band_eV": 2.14, "below_conduction_band_eV": 0.06, "kind": "shallow donor"}], "formation_energy_with_fermi_level_at_valence_band_top_eV": {"+1": -0.6, "0": 1.55}, "formation_energy_with_fermi_level_in_mid_gap_eV": 0.5, "growth_for_these_energies": {"favours_the_defect": "most", "chemical_potentials_from_elements_at_0_K_eV": {"K": -0.32}, "in_equilibrium_with": ["solid K₂Te from the Materials Project", "solid LaTe from the Materials Project"]}, "opposite_growth": {"chemical_potentials_from_elements_at_0_K_eV": {"K": -2.06}, "in_equilibrium_with": ["solid LaTe₂ from the Materials Project"], "adds_to_formation_energy_eV": 1.74}}, "ground_state": {"method": "r²SCAN+rVV10", "program": "our DFT code", "energy_above_hull_meV_per_atom": 0, "magnetic_order": "none"}, "notes_on_the_results": {"notes": ["Aligned by the mean electrostatic potential, HSE06's valence-band top lies 0.18 eV below r²SCAN+rVV10's, and its conduction-band bottom 0.11 eV above r²SCAN+rVV10's, whose gap is 1.91 eV with the supercell's settings. These values leave out spin–orbit coupling, which narrows the ground state's gap by 0.25 eV. Unless it is said below, a deep level stays put while those edges move, so its depth changes by that edge's shift.", "The level (+1/0) is shallow: no deeper state of its electron was found by a search that began in PBEsol, and a hydrogen-like model with a calculated band mass of 0.55 free-electron masses binds it by roughly 0.06 eV.", "At a charge of +1, it has 4 Te at 3.11 to 3.23 Å, 3 K at 3.18 to 3.21 Å and 1 La at 3.67 Å.", "From its element at 0 K, whatever else that would form, it costs 0.32 eV less.", "Much of the conduction-band bottom lies on La, whose 4f levels r²SCAN+rVV10 misplaces, so the defect's levels are less sure than usual.", "With the Fermi level less than 0.60 eV above the valence-band top its energy is below zero, so it would form until it had pushed the Fermi level back."], "on_the_method": {"known_error": "This sort of defect wasn't checked systematically, but donors' levels deeper than 0.1 eV were 0.4 eV from measured ones on average, and anion vacancies' 0.6 eV; formation energies were 0.5 eV off for Schottky and Frenkel pairs, nearly all in halides, and a like calculation of neutral oxygen vacancies was 0.8 eV off."}}, "run_times": {"this_property": ["Our DFT code, r²SCAN single point, 2 runs (4 atoms): 5 s (64 k-points) and 7 s (256 k-points) on 4 vCPUs (AMD EPYC).", "Our DFT code, r²SCAN single point with band energies, 2 runs (4 atoms, 64 k-points): 5 s (bands at 13 k-points) and 7 s (bands at 48 k-points) on 4 vCPUs (AMD EPYC).", "Our DFT code, HSE06 single point with band energies (4 atoms, 64 k-points, bands at 1 k-point): 24 s on 16 vCPUs (AMD EPYC).", "Our DFT code, r²SCAN single point with band energies (4 atoms, 108 k-points, bands at 4 k-points): 6 s on 4 vCPUs (AMD EPYC).", "Our DFT code, r²SCAN DFPT Γ-point phonons, permittivity and Born charges with their ground state (4 atoms, 108 k-points, further k-points of its own for the field's response): 29 s on 4 vCPUs (AMD EPYC).", "pydefect, finite-size charge corrections, 6 runs: 2 to 3 s each on 4 vCPUs (AMD EPYC), summing to 13 s.", "Its runs, timed or not, include those on the perfect crystal, and any on an element, but not those behind its hull of competing phases."]}}